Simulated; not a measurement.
{"formula": "Ir2Se3", "space_group": "R-3c", "property": "elastic stiffness", "method": {"name": "r²SCAN, from the stresses under strains of about 1% with the atoms relaxed, at 0 K", "program": "dft", "known_error": "In our tests of r²SCAN on semiconductors and insulators without moments, the bulk modulus was typically 6% from the measured one (167 crystals), and the shear modulus 4%, mostly too high (57)."}, "notes": ["The constants are the independent ones, in Voigt's notation, with x along a and y in the plane of a and b.", "The first three moduli are a polycrystal's, as Hill's means of Reuss's and Voigt's bounds, and they give the sound speeds and the Debye temperature. The hydrostatic bulk modulus is a single crystal's, in the limit of zero pressure. The minimum conductivity is Cahill's estimate of what vibrations alone would carry in the same solid fully disordered, at high temperature, and isn't the crystal's.", "An elastically stable crystal can still have unstable vibrations.", "The values leave out spin–orbit coupling."], "values": {"bulk_modulus_GPa": 150, "shear_modulus_GPa": 77.4, "young_modulus_GPa": 198, "poisson_ratio": 0.28, "elastically_stable": true, "elastic_constants_GPa": {"C11": 255, "C12": 110, "C13": 112, "C33": 186, "C44": 108, "C14": -14.1}, "density_g_per_cm3": 10.8, "hydrostatic_bulk_modulus_GPa": 148, "bulk_modulus_bounds_GPa": [148, 151], "shear_modulus_bounds_GPa": [73.0, 81.8], "universal_anisotropy_index": 0.63, "bulk_over_shear_modulus": 1.94, "young_moduli_along_x_y_z_GPa": [175, 175, 118], "linear_compressibilities_along_x_y_z_per_TPa": [1.74, 1.74, 3.28], "longitudinal_sound_speed_km_per_s": 4.84, "transverse_sound_speed_km_per_s": 2.68, "mean_sound_speed_km_per_s": 2.98, "debye_temperature_K": 332, "minimum_lattice_thermal_conductivity_W_per_m_K": 0.79}, "structure": {"cell": {"a": 6.32, "c": 16.554}, "sites": [["Ir", "12c", 0, 0, 0.1485], ["Se", "18e", 0.2967, 0, 0.25]], "relaxed_in": "r²SCAN", "starting_structure": "a calculated one from the Alexandria database"}, "ground_state": {"method": "r²SCAN", "program": "dft", "energy_above_hull_meV_per_atom": 47, "magnetic_order": "none"}, "notes_on_the_results": {"notes": ["The remaining notes are on the crystal's structure and ground state.", "At its size, the gap in r²SCAN is typically 20 to 40% too narrow, by our tests, and can be under half the real one."]}, "run_times": {"this_property": ["r²SCAN relaxation in a fixed cell for the elastic constants, 4 runs (10 atoms, 320 k-points): from 18 s (3 steps) to 23 s (4 steps) on 16 vCPUs (AMD EPYC), summing to 84 s."]}}